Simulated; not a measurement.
{"formula": "Cr2MnAl", "space_group": "Immm", "property": "electric field gradients and quadrupole couplings", "method": {"name": "r²SCAN", "program": "dft", "known_error": "In our tests on 74 crystals, none a known magnet or with a U, 83 quadrupole couplings lay typically 10% from the measured ones, but small ones can be far off, and in four salts with nearly degenerate d orbitals Fe's Mössbauer splittings were mostly 1.6 to 3 times too large."}, "notes": ["The gradients are for atoms at rest. Vzz is the tensor's principal value of largest size. A coupling is the size of eQVzz/h, for the isotope's tabulated quadrupole moment Q (Stone, IAEA, INDC(NDS)-0833, 2021).", "The gradients are those of the magnetic state, whose order, uneven filling of the orbitals or slight distortion can give a site a gradient or an asymmetry that the structure's symmetry forbids. Where it makes a site's atoms differ, the largest is given. An NQR line leaves out the hyperfine field of that order, which would split it.", "The remaining notes are on the crystal's structure and ground state.", "r²SCAN puts the magnetic metals Cr, Fe and Co too low in energy beside many of their compounds, so one that has been made can seem unstable, most of all where that element is among its competing phases.", "r²SCAN can give a metal moments that are too large, or that the real one lacks, and can choose the wrong order.", "r²SCAN's large moments on Cr made several metals' volumes over 5% too large in our tests."], "caution": "Some of these results are doubtful; see the notes after them.", "values": {"sites": {"Cr": {"Vzz_1e21_V_per_m2": -0.91, "asymmetry": 0.33, "isotope": "53Cr", "quadrupole_coupling_size_MHz": 3.29, "highest_NQR_line_MHz": 1.67}, "Mn": {"Vzz_1e21_V_per_m2": -2.15, "asymmetry": 0.5, "isotope": "55Mn", "quadrupole_coupling_size_MHz": 17.1, "highest_NQR_line_MHz": 4.91}, "Al": {"Vzz_1e21_V_per_m2": 0.82, "asymmetry": 0.4, "Vzz_axis": "along a", "isotope": "27Al", "quadrupole_coupling_size_MHz": 2.92, "highest_NQR_line_MHz": 0.851}}}, "structure": {"cell": {"a": 3.041, "b": 4.25, "c": 8.615}, "sites": [["Cr", "4i", 0, 0, 0.2419], ["Mn", "2b", 0, 0.5, 0.5], ["Al", "2d", 0.5, 0, 0.5]], "relaxed_in": "r²SCAN", "starting_structure": "a calculated one from the Alexandria database"}, "ground_state": {"method": "r²SCAN", "program": "dft", "energy_above_hull_meV_per_atom": 45, "magnetic_order": "antiferromagnetic"}, "notes_on_the_results": {"notes": ["By Löwdin's projections, Al's p orbital along the axis of Vzz holds 0.81 electrons, and the two across it 0.99 each on average. These counts move charge from anions to cations, so they compare only between sites with like neighbours, and to about 0.03 electron. In our tests an imbalance of under 0.2 electron followed the gradient poorly.", "At Cr and Mn, a coarser mesh of k-points may change the gradient by up to a quarter, or by 0.04 × 10²¹ V/m² where it is small."]}, "run_times": {"this_property": ["r²SCAN single point with electric field gradients, 2 runs (8 atoms, spin-polarised): 28 s (1,650 k-points) and 62 s (3,528 k-points) on 16 vCPUs (AMD EPYC).", "r²SCAN single point (8 atoms, 792 k-points, spin-polarised): 20 s on 16 vCPUs (AMD EPYC).", "Together these used 29 vCPU-minutes."]}}